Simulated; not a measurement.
{"formula": "CaMgSiO4", "space_group": "Pnma", "property": "the elastic constants, and the bulk, shear and Young's moduli", "method": {"name": "small strains, starting from the crystal as relaxed in r²SCAN+D3", "program": "our DFT code", "run_in": "r²SCAN+D3", "as_run": ["Our DFT code strained the relaxed crystal, in r²SCAN+D3."], "in_general": "The cell is strained slightly along each independent direction, its atoms are relaxed, and the elastic constants are read from the stresses, in the ground state's own method and magnetic order. The moduli are Hill's means for a dense polycrystal at 0 K. They say how a perfect crystal gives at first, and nothing of when it yields or breaks. Our DFT code, VASP or ABINIT gives the forces and stresses, and our own scripts fit the constants to them. Outside our DFT code they also relax the atoms, and they correct VASP's stress for its cutoff."}, "notes": ["Our DFT code strained the relaxed crystal, in r²SCAN+D3."], "values": {"bulk_modulus_in_GPa": 114, "shear_modulus_in_GPa": 60, "Young's_modulus_in_GPa": 153}, "structure": {"cell": {"a": 11.031, "b": 6.342, "c": 4.799}, "sites": [["Ca", "4c", 0.2239, 0.25, 0.4767], ["Mg", "4a", 0, 0, 0], ["Si", "4c", 0.4194, 0.25, 0.9111], ["O", "4c", 0.0525, 0.25, 0.7479], ["O", "4c", 0.4233, 0.25, 0.2477], ["O", "8d", 0.1471, 0.5444, 0.2721]], "relaxed_in": "r²SCAN+D3", "starting_structure": "a measured one from the Crystallography Open Database"}, "notes_on_the_results": {"notes": ["Elastic constants in GPa (atoms relaxed under strains of about 1%, x along a and y in the plane of a and b): C₁₁ = 159, C₁₂ = 84.0, C₁₃ = 63.7, C₂₂ = 193, C₂₃ = 77.3, C₃₃ = 238, C₄₄ = 66.0, C₅₅ = 65.6, C₆₆ = 52.6.", "A polycrystal, by Hill's mean: bulk modulus 114 GPa, shear modulus 60.1 GPa, Young's modulus 153 GPa, Poisson's ratio 0.28."]}, "run_times": {"this_calculation": ["Our DFT code, r²SCAN+D3 relaxation in a fixed cell for the elastic constants, 7 runs (28 atoms, 60 k-points): from 7 s (2 steps) to 31 s (5 steps) on 16 vCPUs, summing to 2.0 min."]}}